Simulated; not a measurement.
{"formula": "KYHg2F8", "space_group": "Pmmm", "property": "orbital make-up of the electronic states", "method": {"name": "r²SCAN, with Löwdin's projections of the states", "program": "our DFT code", "known_error": "In our tests on 61 crystals, our DFT code and VASP agreed within 0.05 eV on a centre and 1 point on a share nine times in ten, but another choice of orbitals often changes a share by 10 to 60% of itself, and typically moves a centre by 0.1 eV, or by 0.3 for an early metal's d and 0.7 for a metal's p."}, "notes": ["Our DFT code projects the states on free atoms' orbitals, made orthogonal by Löwdin's method, and our own script averages over energy, so counts and shares are approximate.", "A shell's centre is the mean energy of the middle 80% of its filled states, over all its element's atoms, and its marks are the means around their 10% and 90% points. Its count includes its share of the bonds, so a formally empty shell has one too.", "What a shell has below the lowest energy that is counted, as in the 2s bands of N, O and F, is left out, so its count can be short.", "Energies are from the valence-band top, and states are counted down to −12 eV, or −17 for K 3p and Hg 5d. A shell may have gaps between its marks, so its centre is a mean and needn't be a level. Weight in a distant band can pull a mark far out, and the centre too.", "The shares of the highest filled and the lowest empty state are means over any states that are degenerate with them. Those within 0.3 eV can differ, since a flatter band nearby can outweigh that state.", "The d shell of Y is wide enough to take in part of the neighbours' states, so its weight in the filled states can be too high.", "These states are calculated without spin–orbit coupling, which would split Hg 5d.", "The remaining notes are on the crystal's structure and ground state.", "The gap of a halide in r²SCAN is typically 25 to 35% too narrow, by our tests.", "With spin–orbit coupling a gap in r²SCAN is usually too narrow, so it needn't be nearer the real one than the gap without."], "caution": "Some of these results are doubtful; see the notes after them.", "structure": {"cell": {"a": 3.974, "b": 5.644, "c": 7.902}, "sites": [["K", "1a", 0, 0, 0], ["Y", "1c", 0, 0, 0.5], ["Hg", "2t", 0.5, 0.5, 0.2398], ["F", "2o", 0.5, 0.272, 0], ["F", "2p", 0.5, 0.2242, 0.5], ["F", "4u", 0, 0.2545, 0.2832]], "relaxed_in": "r²SCAN", "starting_structure": "a calculated one from the Alexandria database"}, "values": {"filled_shells": {"K 3p": {"electrons_per_atom": 6.0, "centre_eV": -9.03, "lower_mark_eV": -9.1, "upper_mark_eV": -8.8}, "Y 4d": {"electrons_per_atom": 0.9, "centre_eV": -3.0, "lower_mark_eV": -4.5, "upper_mark_eV": -1.5}, "Hg 5d": {"electrons_per_atom": 9.9, "centre_eV": -3.49, "lower_mark_eV": -4.5, "upper_mark_eV": -0.9}, "F 2p": {"electrons_per_atom": 5.7, "centre_eV": -2.03, "lower_mark_eV": -4.1, "upper_mark_eV": -0.6}}, "shares_within_0.3_eV_of_the_valence_band_top_percent": {"F 2p": 76, "Hg 5d": 22, "the rest": 1}, "shares_within_0.3_eV_of_the_conduction_band_bottom_percent": {"F 2p": 13, "Y 4d": 1, "the rest": 86}, "shares_of_the_highest_filled_state_percent": {"F 2p": 70, "Hg 5d": 29, "the rest": 1}, "shares_of_the_lowest_empty_state_percent": {"F 2p": 10, "Y 4d": 1, "the rest": 89}}, "ground_state": {"method": "r²SCAN", "program": "our DFT code", "energy_above_hull_meV_per_atom": 44, "magnetic_order": "none"}, "notes_on_the_results": {"notes": ["The highest energy at which K 3p holds most of the states is −8.88 eV, and the next band begins 4.05 eV above that.", "The rest of the states lies in shells that aren't named, such as most elements' outer s, or in no orbital, as between the atoms. At the conduction-band bottom it is so large that the named shells are a poor description. Most metals' empty p shells aren't projected on, so their neighbours' counts and shares take in part of that weight."]}, "run_times": {"this_property": ["Our DFT code, r²SCAN single point with density of states (12 atoms, 140 k-points, 980-point k-mesh for the density of states): 19 s on 16 vCPUs (Intel Xeon)."]}}